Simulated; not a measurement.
{"formula": "Sr2Pd4BiAs3", "space_group": "P-4m2", "property": "band gap", "method": {"name": "HSE06, without phonons or spin–orbit coupling, but for the values that name the coupling", "program": "dft", "known_error": "In our tests HSE06 closed several narrow gaps, of up to 0.3 eV, and an optical one of 0.75 eV. A zero can also be false where the real crystal has a lower symmetry."}, "values": {"band_gap_eV": 0.0, "band_gap_with_spin_orbit_eV": 0.0}, "structure": {"cell": {"a": 4.478, "c": 10.61}, "sites": [["Sr", "2g", 0, 0.5, 0.2337], ["Pd", "1a", 0, 0, 0], ["Pd", "1b", 0.5, 0.5, 0], ["Pd", "2g", 0, 0.5, 0.6467], ["Bi", "1c", 0.5, 0.5, 0.5], ["As", "1d", 0, 0, 0.5], ["As", "2g", 0, 0.5, 0.8786]], "relaxed_in": "r²SCAN", "starting_structure": "a calculated one from the Alexandria database"}, "ground_state": {"method": "r²SCAN", "program": "dft", "energy_above_hull_meV_per_atom": 66, "band_gap_eV": 0.0, "band_gap_with_spin_orbit_eV": 0.0, "magnetic_order": "none"}, "notes_on_the_results": {"notes": ["When HSE06 is made self-consistent with spin–orbit coupling, there is still no gap."]}, "run_times": {"this_property": ["HSE06 single point with band energies (10 atoms, 72 k-points, bands at 2 k-points): 32 s on 16 vCPUs (AMD EPYC).", "r²SCAN+SOC single point with band energies (10 atoms, 128 k-points, with a search for the band edges over many further k-points): 23 s on 16 vCPUs (AMD EPYC).", "HSE06+SOC single point (10 atoms, 72 k-points): 2.5 min on 16 vCPUs (AMD EPYC).", "Together these used 54 vCPU-minutes."]}}